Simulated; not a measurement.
{"formula": "CsSmMo2O8", "space_group": "P-3m1", "property": "relaxed structure and formation energy", "method": {"name": "r²SCAN", "program": "our DFT code", "known_error": "On compounds of trivalent lanthanides with 4f in the core in our tests, it missed measured volumes by 1.5% and five formation enthalpies by 0.1 eV per atom on average. Its competing phases and elements may have used any of our builds. Put on one zero, their energies agreed within 0.13 meV per atom in nine of ten, but about one magnetic run in fifty ended in another state."}, "notes": ["The hull is built from a list of measured and predicted phases of these elements, in the same method. Most of those were relaxed by a learned potential and then loosely by DFT, which in a few left the potential's cell as it was.", "A label such as O1 counts that element's sites, in the structure's order.", "The formation energy is relative to bcc Cs, rhombohedral Sm, bcc Mo and O₂ molecules.", "Sm is calculated as trivalent, with its 4f electrons held in the core, so their moment and levels are left out. Its PAW file is pslibrary's, regenerated with an added f projector that was set by agreement with VASP.", "Holding 4f in the core leaves false steps in formation energy from one lanthanide to the next. In our tests against measurement, and relative to La₂O₃, the sesquioxides in plain r²SCAN are bound too weakly by 0.4 eV for each Pr, 0.25 for Nd and 0.1 for Sm, and too strongly by up to 0.1 for Tb to Er and 0.2 for Tm. Gd's and Lu's, with 4f in the valence, are 0.15 and 0.2 too weak on that scale. The steps are smaller in alloys. The energy above the hull mostly cancels these steps. A frozen 4f shell overstates the lanthanides' contraction. In our r²SCAN tests against measured cells, insulators' volumes were typically 2% too large with Pr or Nd and 1 to 2% too small with Dy to Tm, against 0.5% too large with Y, La or Lu. Sm's empty 4f level may really lie below the conduction band, and narrow the gap.", "The gap in r²SCAN is usually too narrow, unless a real 4f level lies inside it."], "structure": {"cell": {"a": 6.074, "c": 8.254}, "sites": [["Cs", "1a", 0, 0, 0], ["Sm", "1b", 0, 0, 0.5], ["Mo", "2d", "1/3", "2/3", 0.2581], ["O", "2d", "1/3", "2/3", 0.0495], ["O", "6i", 0.173, 0.827, 0.3276]], "relaxed_in": "r²SCAN", "before_relaxation": {"source": "a calculated one from the Open Quantum Materials Database", "space_group": "P-3m1", "cell": {"a": 6.034, "c": 8.011}, "sites": [["Cs", "1a", 0, 0, 0], ["Sm", "1b", 0, 0, 0.5], ["Mo", "2d", "1/3", "2/3", 0.2467], ["O", "2d", "1/3", "2/3", 0.0285], ["O", "6i", 0.1711, 0.8289, 0.3204]]}}, "values": {"formation_energy_eV_per_atom": -2.598, "energy_above_hull_meV_per_atom": 39, "band_gap_eV": 4.5, "gap_is_direct": false, "least_direct_gap_eV": 4.54, "density_g_per_cm3": 3.8, "volume_Å3_per_atom": 21.98, "magnetic_order_without_4f_moments": "none", "dimensions_of_bonding": 3, "is_polar": false, "nearest_neighbours_Å": {"Mo–O": 1.72, "Sm–O": 2.31, "Cs–O": 3.26}, "neighbours": {"Cs": "12 O (6 at 3.26 and 6 at 3.53 Å)", "Sm": "6 O at 2.31 Å [SmO₆ octahedron, angles 86 to 94°]", "Mo": "4 O (1 at 1.72 and 3 at 1.78 Å) [MoO₄ tetrahedron]", "O1": "1 Mo at 1.72 Å and 3 Cs at 3.53 Å", "O2": "1 Mo at 1.78 Å, 1 Sm at 2.31 Å and 1 Cs at 3.26 Å"}, "lowest_mixture_of_other_formulas": [{"formula": "Sm2Mo3O12", "space_group": "C2/c", "share_of_atoms": 0.708, "formation_energy_eV_per_atom": -2.724, "structure_is_from": "the Materials Project"}, {"formula": "Cs2MoO4", "space_group": "Pnma", "share_of_atoms": 0.292, "formation_energy_eV_per_atom": -2.291, "structure_is_from": "the Materials Project"}], "energy_above_that_mixture_meV_per_atom": -1}, "notes_on_the_results": {"notes": ["DFT reaches this structure both by itself and after a learned potential has taken the relaxation's first steps. No distortion of lower symmetry was looked for, except any that an order of spins or orbitals brings, so the crystal may be unstable against one.", "Through its 6 O, Sm shares corners with 6 Mo. Through its 4 O, Mo shares corners with 3 Sm. That count leaves out Cs.", "The crystal lies 39 meV per atom above another structure of this formula, one from the Materials Project in space group P2/c. That structure has a formation energy of −2.637 eV per atom and 16.7 Å³ per atom, and is listed with 24 atoms in its primitive cell. On its own mesh of k-points, that structure's gap is 4.0 eV in r²SCAN.", "The relaxed crystal is itself among the listed phases, one built by analogy with a form of CsYMo₂O₈.", "No moments survive from a start with parallel spins.", "The band gap is indirect, from M to Γ. The least direct gap lies at Γ."]}, "run_times": {"relaxation_and_ground_state": ["The learned potential PET-OMat, first guess at the structure, which DFT may not use (12 atoms): 8 s on 4 vCPUs (Intel Xeon).", "Our DFT code, r²SCAN single point, 3 runs (12 atoms): from 10 s (36 k-points, spin-polarised) to 16 s (144 k-points) on 4 vCPUs (Intel Xeon), summing to 37 s.", "Our DFT code, r²SCAN relaxation, 2 runs (12 atoms, 36 k-points, 6 steps): 17 to 21 s each on 4 vCPUs (Intel Xeon).", "Our DFT code, r²SCAN single point with band energies, 2 runs (12 atoms, 36 k-points): 11 s (bands at 10 k-points) and 19 s (bands at 46 k-points) on 4 vCPUs (Intel Xeon).", "Together these used 7.5 vCPU-minutes."]}}